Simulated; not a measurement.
{"formula": "Na2PdRh2Se6", "space_group": "C2/m", "property": "effective masses", "method": {"name": "r²SCAN without spin–orbit coupling or phonons, as the bare bands' conductivity masses, averaged over each edge's carriers at 300 K", "program": "The DFT code and BoltzTraP2 26.3.1", "known_error": "We have no test on the edges of a gap that may lie between d levels, whose masses depend strongly on the functional."}, "notes": ["A carrier's mass is the harmonic mean over directions.", "The distance to the next band is the least at one k-point, among the states within 0.1 eV of the edge.", "Coordinates of k are in the reciprocal axes of the conventional cell."], "caution": "Some of these results are doubtful; see the notes after them.", "values": {"electron_mass_mₑ": 0.52, "electron_masses_by_direction_mₑ": {"at 6° from the normal to the bc plane": 0.49, "at 6° from c": 0.53, "along b": 0.55}, "electron_density_of_states_mass_mₑ": 1.2, "effective_density_of_conduction_states_at_300_K_per_cm3": 3.4e+19, "conduction_bottom_at": "near k = (0.27, 0.75, 0.22)", "distance_to_the_next_conduction_band_eV": 0.31, "hole_mass_mₑ": 1.3, "hole_masses_by_direction_mₑ": {"at 14° from a": 0.68, "along b": 2.0, "at 14° from the normal to the ab plane": 3.5}, "hole_density_of_states_mass_mₑ": 1.9, "effective_density_of_valence_states_at_300_K_per_cm3": 6.4e+19, "valence_top_at": "zone-boundary point k = (0, 1, 0)", "distance_to_the_next_valence_band_eV": 0.07}, "structure": {"cell": {"a": 6.466, "b": 11.231, "c": 7.08, "beta": 107.39}, "sites": [["Na", "4g", 0, 0.163, 0], ["Pd", "2c", 0, 0, 0.5], ["Rh", "4h", 0, 0.3323, 0.5], ["Se", "4i", 0.2726, 0, 0.3075], ["Se", "8j", 0.2295, 0.168, 0.6892]], "relaxed_in": "r²SCAN", "starting_structure": "a calculated one from the Alexandria database"}, "ground_state": {"method": "r²SCAN", "program": "dft", "energy_above_hull_meV_per_atom": 21, "magnetic_order": "none"}, "notes_on_the_results": {"notes": ["HSE06 puts the valence top at Γ, so the holes' masses may differ from these.", "The gap of these bands, 0.59 eV, is well under HSE06's with spin–orbit coupling, 1.06, but HSE06 can overstate the gaps of such compounds, so either may be the nearer.", "The remaining notes are on the crystal's structure and ground state.", "At its size, the gap in r²SCAN is typically 20 to 40% too narrow, by our tests, and can be under half the real one."]}, "run_times": {"this_property": ["r²SCAN single point with band energies, 5 runs (11 atoms, 100 k-points): from 10 s (bands at 72 k-points) to 23 s (bands at 320 k-points) on 16 vCPUs (Intel Xeon), summing to 82 s.", "r²SCAN single point with band energies (11 atoms, 100 k-points, bands at 1 k-point): 19 s on 4 vCPUs (Intel Xeon).", "BoltzTraP2, band interpolation and Boltzmann transport (11 atoms, 5 bands, 567 irreducible k-points): 6 s on 4 vCPUs (Intel Xeon).", "Together these used 24 vCPU-minutes."]}}